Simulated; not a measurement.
{"formula": "CsBiMgTe3", "space_group": "P2_1/m", "property": "spin–orbit splittings at the band edges", "method": {"name": "r²SCAN with spin–orbit coupling", "program": "dft", "known_error": "In our tests on 11 semiconductors with no atom heavier than tellurium, r²SCAN's split-off energies were typically 5% under the measured ones (in Carrier and Wei, arXiv:cond-mat/0403409), while its gaps are usually too narrow, and its spin splittings have had only one test against measurement (Sakano et al., arXiv:1205.3005)."}, "notes": ["The bands, and so the gap, were made self-consistent with spin–orbit coupling, with no atom moved.", "The crystal has an inversion, which with time reversal keeps every level twofold, so no band's spins are split.", "Coordinates of k are in the reciprocal axes of the conventional cell.", "The remaining notes are on the crystal's structure and ground state.", "Without spin–orbit coupling, the gap in r²SCAN+rVV10 of a compound of Pb, Bi or Po can be far wider than the real one, as it is in PbTe and Bi₂Te₃.", "With spin–orbit coupling a gap in r²SCAN+rVV10 is usually too narrow, so it needn't be nearer the real one than the gap without."], "values": {"r²SCAN_gap_without_the_coupling_eV": 1.74, "r²SCAN_gap_with_the_coupling_eV": 1.04, "valence_top_at": "near k = (0, 0.19, 0.38)", "conduction_bottom_at": "zone-boundary point k = (0.5, 0, −0.5)", "valence_spin_splitting_meV": 0, "valence_spin_splitting_coefficient_α_eV_Å": 0, "conduction_spin_splitting_meV": 0, "conduction_spin_splitting_coefficient_α_eV_Å": 0}, "structure": {"cell": {"a": 10.203, "b": 4.57, "c": 10.89, "beta": 109.55}, "sites": [["Cs", "2e", 0.214, 0.25, 0.2498], ["Bi", "2e", 0.6702, 0.25, 0.1234], ["Mg", "2e", 0.0856, 0.25, 0.6136], ["Te", "2e", 0.1171, 0.25, 0.877], ["Te", "2e", 0.5282, 0.25, 0.8373], ["Te", "2e", 0.7981, 0.25, 0.4602]], "relaxed_in": "r²SCAN+rVV10", "starting_structure": "a calculated one from the Alexandria database"}, "ground_state": {"method": "r²SCAN+rVV10", "program": "dft", "energy_above_hull_meV_per_atom": 13, "magnetic_order": "none"}, "notes_on_the_results": {"notes": ["Without the coupling, neither edge is a threefold level that lies clear of the other bands, so no split-off energy is given."]}, "run_times": {"this_property": ["r²SCAN single point, 2 runs (12 atoms): 10 s (24 k-points) and 23 s (80 k-points) on 4 vCPUs (Intel Xeon).", "r²SCAN single point with band energies, 2 runs (12 atoms, 24 k-points): 8 s (bands at 39 k-points) and 10 s (bands at 58 k-points) on 16 vCPUs (Intel Xeon).", "r²SCAN single point with band energies (12 atoms, 24 k-points, bands at 15 k-points): 13 s on 4 vCPUs (Intel Xeon).", "r²SCAN+SOC single point with band energies (12 atoms, 24 k-points, with a search for the band edges over many further k-points): 38 s on 16 vCPUs (Intel Xeon).", "Together these used 18 vCPU-minutes."]}}